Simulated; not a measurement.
{"formula": "KAlF4", "space_group": "P4/mmm", "property": "refractive index and optical absorption", "method": {"name": "r²SCAN by independent particles, moved to HSE06's gap, without excitons, local fields, phonons or spin–orbit coupling", "program": "dft", "known_error": "In our tests on 54 crystals with direct gaps over 1.2 eV, it missed the refractive index measured below the gap by 3% on average, while Abbe numbers were about a quarter too high, and absorption near the edge was often only half the measured."}, "notes": ["The onsets rest on HSE06's gap, which is too narrow in such halides, and leave out excitons, which lower a real edge and so take back part of that error. In our tests on five, that gap lay from 1.5 eV under the measured edge of absorption to 0.3 above it.", "The remaining notes are on the crystal's structure and ground state.", "A real form can lie above another if it is made at high pressure or temperature. DFT can also misrank two forms, as r²SCAN puts rutile above anatase, and hcp Co above bcc.", "The gap of a halide in r²SCAN is typically 25 to 35% too narrow, by our tests."], "structure": {"cell": {"a": 3.619, "c": 6.165}, "sites": [["K", "1a", 0, 0, 0], ["Al", "1d", 0.5, 0.5, 0.5], ["F", "2e", 0, 0.5, 0.5], ["F", "2h", 0.5, 0.5, 0.213]], "relaxed_in": "r²SCAN", "starting_structure": "a calculated one from the Materials Project"}, "values": {"refractive_index_at_long_wavelengths": 1.37, "electronic_permittivity": 1.88, "refractive_index_at_589_nm": 1.38, "refractive_index_at_589_nm_by_polarisation": {"across c": 1.38, "along c": 1.37}, "birefringence_at_long_wavelengths": 0.008, "birefringence_at_589_nm": 0.008, "abbe_number": 130, "onset_of_direct_absorption_at_1_per_μm_eV": 9.76, "onset_above_band_gap_eV": 0.48, "onset_of_direct_absorption_at_10_per_μm_eV": 10.56, "direct_absorption_at_589_nm_per_μm": 0, "efficiency_of_an_ideal_solar_cell_0.5_μm_thick_by_direct_absorption_percent": 0.0}, "ground_state": {"method": "r²SCAN", "program": "dft", "energy_above_hull_meV_per_atom": 15, "magnetic_order": "none"}, "notes_on_the_results": {"notes": ["Every transition is moved up by 1.37 eV, which makes the least direct gap 9.74 eV, as in HSE06. The band gap in HSE06 is 9.28 eV, and without phonons nothing is absorbed between the two.", "The transition across r²SCAN's least direct gap, at Γ, is allowed: its Kane energy 2|p|²/m is 3.49 eV, as a mean over polarisations (5.2 across c and 0.00 along c). That is summed over the 2 transitions within about 0.03 eV of the lowest. Another strong transition lies only 0.07 eV higher, and isn't counted.", "The polarisations' onsets lie close together: their spread, from where one reaches 1 per μm to where all do, is 0.06 eV.", "Up to 17 eV, the mean ε₂, smoothed by 0.1 eV, has peaks of 1.4 at 13.7 eV, 0.99 at 15.6 eV and 0.95 at 16.7 eV.", "The remaining notes are on the crystal's structure and ground state.", "The crystal lies 15 meV per atom above another structure of this formula, a measured one (COD 1000208) in space group P2_1/m."]}, "run_times": {"this_property": ["HSE06 single point with band energies (6 atoms, 75 k-points, bands at 5 k-points): 7 s on 16 vCPUs (AMD EPYC).", "r²SCAN single point with independent-particle optics (6 atoms, 192 k-points, 48-point k-mesh for the optics, 42 bands, k·p interpolation between the k-points): 15 s on 4 vCPUs (AMD EPYC).", "r²SCAN single point with independent-particle optics (6 atoms, 192 k-points, 1 k-point for the optics, 15 empty bands): 5 s on 4 vCPUs (AMD EPYC).", "Together these used 3.2 vCPU-minutes."]}}